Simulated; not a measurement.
{"step": "cyclo[C(CHCH2)CHCHCHCH]* → cyclo[C(CHCH)CHCHCHCH]* + H*", "face": "Rh(100)", "about": "Part of a network of reactions for the thermal atomic layer deposition of Rh on itself. The slab was cut from the crystal at rev-vdW-DF2's lattice (a = 3.811 Å), and is 7.6 Å thick, with its lowest 60% of atoms held. In rev-vdW-DF2 its surface energy is 14% above that of the lowest face that was tried, (111). In rev-vdW-DF2's tests of this slab with Cl, CO and an adatom, a finer k-mesh than the energies' moved an energy of adsorption by up to 0.01 eV (0.6%), a wider cell (where the site was the same) by 0.007 eV (0.4%), and more held layers by 0.02 eV (1.1%), where the percentages are of those energies' mean size.", "method": "Plane-wave PAW DFT in our DFT code. rev-vdW-DF2 made the structures and vibrations, from starts that learned potentials proposed, and r²SCAN+rVV10, optB88-vdW and RPBE are single points on those structures. optB88-vdW is close kin to rev-vdW-DF2, so their agreement shows little, and RPBE has no dispersion, so it binds large fragments too weakly. A star marks what is adsorbed. Each fragment is alone in its cell on a clean face, where a film that grows is crowded and rough. Energies are electronic, with no zero-point energy unless they say so. The slab is Rh80, with its lowest 48 atoms held, in a cell of 1.16 nm² by 22.5 Å, with a dipole correction. Its k-mesh is 2×2 shifted for structures and 3×3 for energies, which are extrapolated from a Gaussian smearing of 0.2 eV. Each energy had a search for lower electronic states. rev-vdW-DF2's also tested for a magnet, and the other methods have spin only where it found one. Wavenumbers are with the slab held still, so by the reduced mass the stretch of a bond to one of its atoms is too low, by up to about half where that atom is much the lighter. Reactants and products are each at their lowest found, and apart, from runs that aren't among those timed here. Atoms count as bonded within 1.22 times the sum of their covalent radii plus 0.1 Å, and hollows of different stacking aren't told apart.", "search": "The learned potential PET-MAD began 18 scans and 40 guesses with the bonds half made, and refined the lowest, which it also tried at 24 other places. Another learned potential climbed from 32 copies of the lowest tops. DFT tried 1 of the lowest paths, and a lower one may exist. Moves between sites and conformers are taken to be faster than the step. One calculator jumped between all these structures, which is the likely cause of any warning on its trajectory's energy.", "known_errors": ["Against 15 barriers of small molecules on Ru, Rh, Ir and NiAl, derived from measurements (three are those of functionals that match molecular beams, one of them RPBE), the mean absolute error was 0.41 eV (46% of the mean size) in rev-vdW-DF2, 0.50 (55%) in r²SCAN+rVV10, 0.35 (39%) in optB88-vdW and 0.16 (18%) in RPBE. On average rev-vdW-DF2 put the 7 from the gas 0.56 eV (77%) too low, the 5 splittings on the surface 0.29 eV (31%) too low and the 3 recombinations 0.28 eV (22%) too high. In rev-vdW-DF2, 29 differences between them of over 0.2 eV (0.87 on average) were 58% off, and 86% had the right sign. So rev-vdW-DF2 missed our pass mark (0.2 eV and 25%, with differences under 50% off and 85% right in sign). RPBE met it. Trends between faces are barely tested. No measured case had a halogen, a precursor or a large ligand, or was on Mo or a silicide.", "A random 162 steps were searched again on PET-MAD alone, about three times as hard and from another seed. In rev-vdW-DF2 its top was over 0.1 eV lower (about 14% of a typical barrier) in 24, and that much higher in 11. Only 10 of the lower ones were converged saddles that lead to the products, and those were at most 0.5 eV lower.", "As a test of the program alone, VASP made r²SCAN+rVV10 single points on the same structures for 1099 steps of smaller fragments without spin. Its barriers differed from our DFT code's by a mean 0.004 eV (0.6% of their mean size), and by at most 0.03."], "outcome": "The top is a saddle that was converged on DFT's forces, with a negative curvature along its mode. DFT relaxations from its two sides gave the structures before and after it. Those could stop at 0.05 eV/Å, so either may be a shelf and no true minimum.", "top_above_the_reactants_eV": {"rev-vdW-DF2": 0.51, "r²SCAN+rVV10": 0.47, "optB88-vdW": 0.6, "RPBE": 0.63, "range": "0.16 eV, 29% of their mean size (0.13 eV without RPBE)"}, "reaction_energy_eV": {"rev-vdW-DF2": 0.02, "r²SCAN+rVV10": -0.06, "optB88-vdW": 0.1, "RPBE": 0.15, "range": "0.21 eV, of values near zero (0.16 eV without RPBE)", "signs": "differ"}, "rates": {"about": "By transition-state theory, at kT/h over the highest in free energy of the top and the two sides, with no tunnelling, diffusion or count of equivalent paths. Where two fragments meet, a constant is per site, and is to be multiplied by both coverages. The adsorbate's atoms vibrate harmonically on a rigid slab, with imaginary modes and those under 50 cm⁻¹ raised to that, which understates the entropy of what is loosely bound.", "°C": [200, 300, 400], "forward": {"rev-vdW-DF2_zero_point_change_to_the_top_eV": -0.15, "rev-vdW-DF2_prefactor_over_the_top_at_300_°C_per_s": "3.8e+12", "log10_rate_constant_per_s": {"rev-vdW-DF2": [8.7, 9.5, 10.0], "r²SCAN+rVV10": [9.1, 9.8, 10.2], "optB88-vdW": [7.8, 8.7, 9.3], "RPBE": [7.4, 8.4, 9.0], "range": [1.7, 1.4, 1.2], "range_without_RPBE": [1.3, 1.1, 0.9]}}, "backward": {"rev-vdW-DF2_zero_point_change_to_the_top_eV": 0.01, "rev-vdW-DF2_prefactor_over_the_top_at_300_°C_per_s": "6.9e+12", "log10_rate_constant_per_s": {"rev-vdW-DF2": [7.5, 8.5, 9.1], "r²SCAN+rVV10": [7.1, 8.1, 8.8], "optB88-vdW": [7.4, 8.4, 9.1], "RPBE": [7.6, 8.5, 9.2], "range": [0.5, 0.4, 0.4], "range_without_RPBE": [0.4, 0.4, 0.3]}}}, "in_rev-vdW-DF2": {"apart": {"cyclo[C(CHCH2)CHCHCHCH]*": "C to 1 Rh (×7)", "cyclo[C(CHCH)CHCHCHCH]*": "C to 2 Rh; C to 1 Rh (×6)", "H*": "H to 2 Rh"}, "along_the_path": {"before": {"eV_against_the_top_on_the_structures_mesh": -0.5, "parting_C1–H2_Å": 1.1, "bonded": "C to 1 Rh (×7)"}, "top": {"eV_against_the_top_on_the_structures_mesh": 0.0, "parting_C1–H2_Å": 1.62, "bonded": "C to 2 Rh; H to 1 Rh; C to 1 Rh (×6)"}, "after": {"eV_against_the_top_on_the_structures_mesh": -0.52, "parting_C1–H2_Å": 2.75, "bonded": "C to 2 Rh; H to 2 Rh; C to 1 Rh (×6)"}}, "at_the_top": {"bonds_to_the_slab_Å": {"C1–Rh(s)": [2.06, 2.11], "H2–Rh(s)": [1.61], "C4–Rh(s)": [2.35], "C6–Rh(s)": [2.17], "C7–Rh(s)": [2.09], "C9–Rh(s)": [2.16], "C11–Rh(s)": [2.17], "C13–Rh(s)": [2.23]}, "own_bonds_Å": {"C1–C4": 1.43, "C4–C6": 1.46, "C6–C7": 1.48, "C7–C9": 1.48, "C9–C11": 1.48, "C6–C13": 1.45, "C11–C13": 1.46}, "bader_charge_e": -0.37, "bader_charges_e": {"C1": -0.2, "C4": -0.07, "C6": -0.07, "C7": -0.09, "C9": -0.09, "C11": -0.09, "C13": -0.1}, "work_function_eV": {"clean": 5.37, "with_it": 4.46}, "d_band_centre_of_the_bonded_atoms_when_clean_eV": -1.69, "largest_move_of_a_slab_atom_Å": 0.2, "wavenumbers_cm-1": "786i 88 124 193 301 323 345 381 408 448 493 532 577 601 669 737 743 765 782 813 853 869 890 919 957 1012 1053 1128 1178 1201 1244 1262 1286 1330 1397 1874 2999 3012 3016 3030 3049 3085", "structure_Å": "C1 0.00 0.00 1.71; H2 -1.60 0.22 1.77; H3 0.09 -0.90 2.33; C4 0.80 1.12 2.09; H5 1.66 0.91 2.75; C6 0.45 2.53 2.00; C7 -0.91 3.13 1.98; H8 -1.73 2.66 2.53; C9 -0.74 4.60 2.02; H10 -1.44 5.21 2.61; C11 0.71 4.89 2.07; H12 1.09 5.76 2.62; C13 1.41 3.61 2.09; H14 2.43 3.50 2.48; Rh(s) -1.39 -0.03 0.19; Rh(s) 1.40 -0.03 0.13; Rh(s) 1.43 2.68 0.06; Rh(s) -1.35 2.70 -0.02; Rh(s) -1.31 5.34 0.06; Rh(s) 1.37 5.37 0.06"}}, "run_times": ["a search for a fragment's poses with the learned potential PET-MAD (94 atoms): 945 s on 16 vCPUs (Intel Xeon).", "a search for a step's saddles with the learned potential PET-MAD (94 atoms): 956 s on 16 vCPUs (Intel Xeon).", "rev-vdW-DF2 search for a saddle and its ends in our DFT code, with the learned potential PET-MAD choosing the steps (94 atoms): 1,240 s on 16 vCPUs (Intel Xeon).", "rev-vdW-DF2 relaxation of a slab in our DFT code (80 atoms): 67 s on 16 vCPUs (Intel Xeon).", "rev-vdW-DF2 single point on a slab in our DFT code, with a search for lower electronic states, 3 runs (80 to 94 atoms): 26 to 531 s each on 16 vCPUs (AMD EPYC).", "r²SCAN+rVV10 single point on a slab in our DFT code, with a search for lower electronic states, 2 runs (80 to 94 atoms): 309 to 823 s each on 16 vCPUs (Intel Xeon).", "optB88-vdW single point on a slab in our DFT code, with a search for lower electronic states, 2 runs (80 to 94 atoms): 86 to 98 s each on 16 vCPUs (Intel Xeon).", "RPBE single point on a slab in our DFT code, with a search for lower electronic states, 2 runs (80 to 94 atoms): 41 to 61 s each on 16 vCPUs (AMD EPYC, Intel Xeon).", "searches for saddles and their ends with a learned potential, and not DFT (94 atoms): 21 s on one shared H100.", "rev-vdW-DF2 force constants of an adsorbate by finite differences in our DFT code, 3 runs (94 atoms): 540 to 1,091 s each on 16 vCPUs (AMD EPYC, Intel Xeon)."]}